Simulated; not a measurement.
{"property": "binding energies and charge levels of a defect pair", "host": "orthorhombic Si₂N₂O", "formula": "Si2N2O", "space_group": "Cmc2_1", "defect": "a vacancy of N next to an interstitial H", "symbol": "v_N–H_i", "method": "The defects' values and the gaps are calculated by DFT, and not measured. The main ones are the hybrid HSE06's, with PBE0's and r²SCAN's beside them where those were obtained. The program is the DFT code, a plane-wave PAW code, at 420 eV, with one mean-value k-point in each supercell. In every functional the cell is held at r²SCAN's lattice, and the host's sites and the distances between them are r²SCAN's. At each charge r²SCAN relaxed many starts in the small cell (sites, bonds made or broken, spins and random moves), and the best of those in the main cell. HSE06 then relaxed the best few at the charges that might be stable, with further starts where a carrier might settle on one atom. PBE0, whose gap is wider, relaxed HSE06's lowest states again. Charged cells have Kumagai and Oba's correction (Phys. Rev. B 89, 195205), by our own code, with the static permittivity. Band edges are the perfect crystal's in the same functional, a hybrid's from a coarse mesh plus r²SCAN's change to a fine one, and they aren't shifted to the measured gap. As a check of the size, r²SCAN's lowest structures were relaxed again in the large cell. There is no spin–orbit coupling, dispersion term or vibrational energy. Each run's spin is collinear and fixed. Open shells with no net spin were tried only on dangling bonds in a covalent crystal, or where some moments had turned over by themselves. Holes on separate anions were mostly tried only with parallel spins, so their net spin is undecided.", "known_error": "Against 60 measured levels of pairs, most of them in Si and none a deep one in an oxide, this method's HSE06 missed by 0.09 eV on average and by at most 0.42, so close levels or spins may be in the wrong order, and 14 of the 60 came out metastable or at or beyond a band's edge. Against 18 measured binding energies HSE06 missed by 0.21 eV on average and by at most 0.74, nearly always binding too strongly. Other functionals' values weren't checked against measurements. Levels in wide-gap oxides and nitrides are probably less sure, since they move with the share of exact exchange. The large cell moved about 95% of r²SCAN's levels and bindings by 0.09 eV or less, though it tends to move a layered host's further. Searching 61 defects again, with three times the random moves, found a lower state in HSE06 for 5 of them, by 0.2 to 0.5 eV, and at 7 of 183 stable charges.", "definitions": "The two parts are nearest neighbours of their kinds of site, and an interstitial lies beside its partner or on an atom beside it. A binding energy is the separate parts' energy less the pair's, so it's positive where they attract. At a fixed charge the parts share it in the cheapest way that their counted states allow, which may leave a hole (h⁺) or an electron (e⁻) to the crystal. At a given Fermi level each has its own stable charge, and electrons come and go at that level. A neutral defect is the lowest of its neutral state and its charged ones with their carriers given to the crystal, at the band's edge or self-trapped. Each charge has the lowest sites, shape and spin that were found for it, so a level may join states on unlike sites. Levels are thermodynamic. Stable charges, structures and unlabelled values are HSE06's. A level at or just beyond an edge is of a localised state, and may lie inside the real gap, above all where HSE06's is too narrow. Another functional's values are for the same charges, from its own valence band, and may lie outside its own gap. They're left out where no such state was obtained in it, or its lowest isn't counted. A state isn't counted if a carrier has over 30% of its weight spread on the far half of the atoms, so shallow, hydrogen-like levels are missing, and such a donor or acceptor shows as charged across the gap. Nor is one in which the host breaks down at an extreme charge, by joining its anions with more holes than the parts bring or by further atoms leaving their sites, though most that have a milder charge's shape do count, as do most pairs with v_O at +2. Such states weren't searched in full. A state's energy is its cell's less the perfect cell's, with its electrons exchanged at the valence band's top and no reservoir for its atoms. Its nearest atoms are in Å from its middle. An atom's moment is the spin in its share of the cell, which can be a neighbour's dangling bond's. A small v is a vacancy.", "notes_with_values_in_HSE06_unless_they_name_another_method": ["Some of these results are doubtful; see the notes after them."], "band_gap_eV": {"HSE06": 6.61, "PBE0": 7.36, "r2SCAN": 5.61}, "binding_energies": {"at_fixed_charge": [{"reaction": "v_N(+1) + H_i(+1) → v_N–H_i(+2)", "binding_eV": {"HSE06": -0.15, "PBE0": -0.15, "r2SCAN": -0.16, "r2SCAN_in_the_large_cell": -0.13}}, {"reaction": "v_N(-1) + H_i(+1) → v_N–H_i(0)", "binding_eV": {"HSE06": 2.85, "PBE0": 2.86, "r2SCAN": 2.95, "r2SCAN_in_the_large_cell": 2.95}}, {"reaction": "v_N(-1) + H_i(-1) → v_N–H_i(-2)", "binding_eV": {"HSE06": 0.4, "PBE0": 0.4, "r2SCAN": 0.39, "r2SCAN_in_the_large_cell": 0.38}}], "by_fermi_level_in_HSE06": [{"fermi_level": "the valence band's top", "reaction": "v_N(+3) + H_i(+1) + 2 e⁻ → v_N–H_i(+2)", "binding_eV": {"HSE06": -0.99}}, {"fermi_level": "mid-gap", "reaction": "v_N(0) + H_i(+1) + e⁻ → v_N–H_i(0)", "binding_eV": {"HSE06": 2.54}}, {"fermi_level": "the conduction band's bottom", "reaction": "v_N(-2) + H_i(-1) → v_N–H_i(-2) + e⁻", "binding_eV": {"HSE06": -0.05}}], "between_neutral_defects_in_HSE06": {"binding_eV": {"HSE06": 3.65}, "with_their_carriers_in_the_crystal": []}}, "stable_charges_in_HSE06": [2, 0, -2], "charge_transition_levels": [{"transition": "(+2/0)", "above_valence_band_eV": {"HSE06": 1.81, "PBE0": 2.19, "r2SCAN": 1.12, "r2SCAN_in_the_large_cell": 1.13}, "below_conduction_band_in_HSE06_eV": 4.8}, {"transition": "(0/-2)", "above_valence_band_eV": {"HSE06": 5.05, "PBE0": 5.44, "r2SCAN": 4.38, "r2SCAN_in_the_large_cell": 4.39}, "below_conduction_band_in_HSE06_eV": 1.56}], "levels_of_metastable_charges_between": [{"transition": "(+2/+1)", "above_valence_band_eV": {"HSE06": 2.5, "r2SCAN": 1.71}, "below_conduction_band_in_HSE06_eV": 4.11}, {"transition": "(+1/0)", "above_valence_band_eV": {"HSE06": 1.11, "r2SCAN": 0.53}, "below_conduction_band_in_HSE06_eV": 5.5}, {"transition": "(0/-1)", "above_valence_band_eV": {"HSE06": 5.44, "r2SCAN": 4.73}, "below_conduction_band_in_HSE06_eV": 1.17}, {"transition": "(-1/-2)", "above_valence_band_eV": {"HSE06": 4.66, "r2SCAN": 4.04}, "below_conduction_band_in_HSE06_eV": 1.95}], "levels_at_or_just_beyond_an_edge_in_HSE06": [{"transition": "(+4/+2)", "above_valence_band_eV": {"HSE06": -0.36, "PBE0": 0.03, "r2SCAN": -1.12, "r2SCAN_in_the_large_cell": -1.14}, "below_conduction_band_in_HSE06_eV": 6.96, "below_conduction_band_in_PBE0_eV": 7.33}], "parts_alone": {"v_N": {"stable_charges_in_HSE06": [3, 1, 0, -1, -2], "charge_transition_levels": [{"transition": "(+3/+1)", "above_valence_band_eV": {"HSE06": 0.42, "PBE0": 0.81, "r2SCAN": -0.35, "r2SCAN_in_the_large_cell": -0.35}, "below_conduction_band_in_HSE06_eV": 6.19}, {"transition": "(+1/0)", "above_valence_band_eV": {"HSE06": 3.0, "PBE0": 3.39, "r2SCAN": 2.32, "r2SCAN_in_the_large_cell": 2.31}, "below_conduction_band_in_HSE06_eV": 3.61}, {"transition": "(0/-1)", "above_valence_band_eV": {"HSE06": 3.61, "PBE0": 4.0, "r2SCAN": 3.03, "r2SCAN_in_the_large_cell": 3.03}, "below_conduction_band_in_HSE06_eV": 3.0}, {"transition": "(-1/-2)", "above_valence_band_eV": {"HSE06": 6.16, "PBE0": 6.56, "r2SCAN": 5.38, "r2SCAN_in_the_large_cell": 5.4}, "below_conduction_band_in_HSE06_eV": 0.45}], "levels_of_metastable_charges_between": [{"transition": "(+3/+2)", "above_valence_band_eV": {"HSE06": 0.88, "PBE0": 1.27, "r2SCAN": 0.02, "r2SCAN_in_the_large_cell": -0.02}, "below_conduction_band_in_HSE06_eV": 5.73}], "levels_at_or_just_beyond_an_edge_in_HSE06": [{"transition": "(-2/-3)", "above_valence_band_eV": {"HSE06": 6.73, "PBE0": 7.13, "r2SCAN": 6.08, "r2SCAN_in_the_large_cell": 6.12}, "below_conduction_band_in_HSE06_eV": -0.12, "below_conduction_band_in_PBE0_eV": 0.23}]}, "H_i": {"stable_charges_in_HSE06": [1, -1], "charge_transition_levels": [{"transition": "(+1/-1)", "above_valence_band_eV": {"HSE06": 3.82, "PBE0": 4.21, "r2SCAN": 3.11, "r2SCAN_in_the_large_cell": 3.1}, "below_conduction_band_in_HSE06_eV": 2.78}], "levels_of_metastable_charges_between": [{"transition": "(+1/0)", "above_valence_band_eV": {"HSE06": 4.41, "r2SCAN": 3.59}, "below_conduction_band_in_HSE06_eV": 2.19}, {"transition": "(0/-1)", "above_valence_band_eV": {"HSE06": 3.23, "r2SCAN": 2.62}, "below_conduction_band_in_HSE06_eV": 3.38}]}}, "states": [{"method": "HSE06", "charge": 4, "stable_for_fermi_levels_eV": null, "net_spin_μB": 0, "structure": "One Si lies between the sites, with 1 O at 1.57 Å and 3 N at 1.67 to 1.92 Å. One H lies between the sites, with 1 N at 1.03 Å. A 4-fold site of Si is empty, 1.08 Å from the Si and 2.03 Å from the H. A 3-fold site of N is empty, 2.80 Å from the Si and 2.67 Å from the H. The two empty sites are 1.73 Å apart. Those two atoms are 2.30 Å apart. Of the host's other atoms, these have drawn together: Si–Si from 2.94 to 2.44 Å and Si–O from 3.34 to 1.89 Å.", "energy_eV": {"HSE06": 369.785}, "of_which_Kumagai_Oba_correction_eV": 3.691}, {"method": "HSE06", "charge": 3, "stable_for_fermi_levels_eV": null, "net_spin_μB": 1, "structure": "One Si lies between the sites, with 1 O at 1.57 Å, 3 N at 1.67 to 1.92 Å and 1 Si at 2.53 Å. One H lies between the sites, with 1 N at 1.03 Å. A 4-fold site of Si is empty, 1.09 Å from the Si and 2.04 Å from the H. A 3-fold site of N is empty, 2.81 Å from the Si and 2.69 Å from the H. The two empty sites are 1.73 Å apart. Those two atoms are 2.29 Å apart. Its largest moments, in μB, are 0.37 on Si and 0.25 on Si.", "energy_eV": {"HSE06": 370.299}, "of_which_Kumagai_Oba_correction_eV": 2.188}, {"method": "HSE06", "charge": 2, "stable_for_fermi_levels_eV": [0.0, 1.81], "net_spin_μB": 0, "structure": "One H lies between the sites, with 2 Si at 1.67 to 1.75 Å. A 3-fold site of N is empty, 0.31 Å from the H. Of the host's other atoms, these have drawn together: Si–Si from 3.04 to 2.54 Å and Si–N from 3.23 to 2.01 Å.", "energy_eV": {"HSE06": 369.07}, "of_which_Kumagai_Oba_correction_eV": 0.94, "nearest_atoms": ["H -0.08 -0.11 0.08", "Si 0.41 -0.08 1.68", "Si -0.95 -1.29 -0.87", "Si 0.59 2.48 -1.31"]}, {"method": "HSE06", "charge": 1, "stable_for_fermi_levels_eV": null, "net_spin_μB": 1, "structure": "One H lies between the sites, with 2 Si at 1.55 to 1.85 Å. A 3-fold site of N is empty, 0.55 Å from the H. Its largest moments, in μB, are 0.25 on Si, 0.21 on H and 0.15 on Si.", "energy_eV": {"HSE06": 371.571}, "of_which_Kumagai_Oba_correction_eV": 0.225}, {"method": "HSE06", "charge": 0, "stable_for_fermi_levels_eV": [1.81, 5.05], "net_spin_μB": 0, "structure": "One H lies between the sites, with 1 Si at 1.46 Å. A 3-fold site of N is empty, 4.10 Å from the H.", "energy_eV": {"HSE06": 372.682}, "of_which_Kumagai_Oba_correction_eV": 0, "nearest_atoms": ["H -0.81 -1.73 -0.74", "Si -0.01 -0.57 -0.35", "Si 0.53 1.97 2.24", "Si 1.66 2.91 0.18", "O -1.10 -3.36 -2.25", "O -1.13 0.36 0.36"], "next_state_found": {"method": "HSE06", "higher_by_eV": {"HSE06": 0.31}, "net_spin_μB": 0, "structure": "One H lies between the sites, with 1 Si at 1.45 Å. A 3-fold site of N is empty, 1.07 Å from the H."}}, {"method": "HSE06", "charge": -1, "stable_for_fermi_levels_eV": null, "net_spin_μB": 1, "structure": "One H lies between the sites, with 1 Si at 1.54 Å. A 3-fold site of N is empty, 1.43 Å from the H. Its largest moments, in μB, are 0.25 on Si, 0.18 on Si, 0.14 on Si and 0.13 on H.", "energy_eV": {"HSE06": 378.117}, "of_which_Kumagai_Oba_correction_eV": 0.284}, {"method": "HSE06", "charge": -2, "stable_for_fermi_levels_eV": [5.05, 6.61], "net_spin_μB": 0, "structure": "One H lies between the sites, with 1 Si at 1.57 Å. A 3-fold site of N is empty, 1.56 Å from the H. Of the host's other atoms, these have drawn together: Si–Si from 3.04 to 2.36 Å and Si–Si from 2.94 to 2.39 Å.", "energy_eV": {"HSE06": 382.776}, "of_which_Kumagai_Oba_correction_eV": 1.082, "nearest_atoms": ["H 0.59 -0.18 -0.48", "Si -0.22 1.11 -0.10", "Si -1.56 -0.80 -0.39", "Si -0.11 0.20 2.11", "O 1.37 -0.42 -2.70", "O 1.29 2.03 0.00", "Si -0.21 0.01 -2.73"], "next_state_found": {"method": "HSE06", "higher_by_eV": {"HSE06": 0.14}, "net_spin_μB": 0, "structure": "One H lies between the sites, with 1 Si at 1.69 Å. A 3-fold site of N is empty, 1.45 Å from the H. Of the host's other atoms, these have drawn together: Si–Si from 2.96 to 2.48 Å and Si–Si from 2.94 to 2.36 Å."}}, {"method": "HSE06", "charge": -3, "stable_for_fermi_levels_eV": null, "net_spin_μB": 1, "structure": "One H lies between the sites, with 2 Si at 1.69 to 1.98 Å. A 3-fold site of N is empty, 1.41 Å from the H. Of the host's other atoms, these have drawn together: Si–Si from 2.96 to 2.43 Å and Si–Si from 2.94 to 2.33 Å. Its largest moments, in μB, are 0.20 on Si, 0.18 on Si, 0.18 on Si and 0.10 on H.", "energy_eV": {"HSE06": 389.814}, "of_which_Kumagai_Oba_correction_eV": 2.379}, {"method": "HSE06", "charge": -4, "stable_for_fermi_levels_eV": null, "net_spin_μB": 0, "structure": "One H lies between the sites, with 2 Si at 1.71 to 1.89 Å. A 3-fold site of N is empty, 1.37 Å from the H. Of the host's other atoms, these have drawn together: Si–Si from 3.04 to 2.39 Å, Si–Si from 2.96 to 2.33 Å and Si–Si from 2.94 to 2.33 Å.", "energy_eV": {"HSE06": 396.959}, "of_which_Kumagai_Oba_correction_eV": 4.202}], "search": {"charges_tried": [-4, -3, -2, -1, 0, 1, 2, 3, 4], "r2SCAN_relaxations_in_the_small_cell": 595, "r2SCAN_relaxations_in_the_main_cell": 75, "HSE06_relaxations": 33}, "host_crystal": {"lattice": "relaxed in r²SCAN", "primitive_cell_Å": ["0.0000 0.0000 4.8561", "4.4422 2.7507 0.0000", "-4.4422 2.7507 0.0000"], "atoms_Å": ["Si -2.8714 3.5795 4.8557", "Si 2.8714 1.9219 2.4276", "Si 2.8714 3.5795 4.8557", "Si -2.8714 1.9219 2.4276", "O 0.0000 1.1598 0.2482", "O 0.0000 4.3416 2.6763", "N -2.5025 3.4336 3.1812", "N 2.5025 2.0679 0.7531", "N 2.5025 3.4336 3.1812", "N -2.5025 2.0679 0.7531"], "static_permittivity_in_r2SCAN_xx_yy_zz": [5.3, 6.1, 6.4], "supercells": {"small": {"atoms": 80, "nearest_image_Å": 10.4}, "main": {"atoms": 160, "nearest_image_Å": 13.5, "matrix": [[-2, 2, 1], [-2, -2, -1], [0, -2, 1]], "k_point": [0.23, 0.27, -0.25]}, "large": {"atoms": 320, "nearest_image_Å": 17.2}}}, "notes_on_the_results": {"notes_with_values_in_HSE06_unless_they_name_another_method": ["v_N–H_i(+4) has a charge correction of 3.7 eV, so its energy is less sure.", "v_N–H_i(+4) fits a point charge poorly, so its correction may be off by 0.2 eV, by a rough estimate.", "v_N–H_i(0) is metastable: in r²SCAN the same atoms are 0.64 eV lower as another defect, which isn't counted and wasn't itself searched. There: One O lies on a 3-fold site of N, with 2 Si at 1.64 to 1.65 Å. One H lies between the sites, with 1 Si at 1.48 Å. A 2-fold site of O is empty, 2.88 Å from the O and 1.88 Å from the H. Those two atoms are 4.25 Å apart. Of the host's other atoms, these have drawn together: Si–Si from 3.14 to 2.44 Å.", "In r²SCAN, at some Fermi levels, the atoms of v_N–H_i are lower as another defect of charge 0, which isn't counted. There: One O lies on a 3-fold site of N, with 2 Si at 1.64 to 1.65 Å. One H lies between the sites, with 1 Si at 1.48 Å. A 2-fold site of O is empty, 2.88 Å from the O and 1.88 Å from the H. Those two atoms are 4.25 Å apart. Of the host's other atoms, these have drawn together: Si–Si from 3.14 to 2.44 Å.", "v_N(+3) is metastable: in r²SCAN the same atoms are 1.28 eV lower as another defect, which isn't counted and wasn't itself searched. There: One O lies on a 3-fold site of N, with 3 Si at 1.65 to 1.90 Å. A 2-fold site of O is empty, 2.71 Å from the O.", "v_N(0) is metastable: in r²SCAN the same atoms are 0.38 eV lower as another defect, which isn't counted and wasn't itself searched. There: One O lies 0.37 Å from a 3-fold site of N, with 2 Si at 1.64 to 1.65 Å. A 2-fold site of O is empty, 3.08 Å from the O. Of the host's other atoms, these have drawn together: Si–Si from 3.14 to 2.43 Å. Its largest moments, in μB, are 0.59 on Si, 0.10 on O and 0.10 on Si.", "In r²SCAN, at some Fermi levels, the atoms of v_N are lower as another defect of charge 0, which isn't counted. There: One O lies 0.37 Å from a 3-fold site of N, with 2 Si at 1.64 to 1.65 Å. A 2-fold site of O is empty, 3.08 Å from the O. Of the host's other atoms, these have drawn together: Si–Si from 3.14 to 2.43 Å. Its largest moments, in μB, are 0.59 on Si, 0.10 on O and 0.10 on Si.", "H_i(-3) has a state in which atoms of the host have left their sites to take the further electrons, which isn't counted. It would lie under the more positive charges for a Fermi level above 6.51 eV."]}, "run_times": ["search of many r²SCAN relaxations, four at a time, in the small cell, 14 runs (79 to 81 atoms): 676 to 1,602 s each on 16 vCPUs (AMD EPYC).", "r²SCAN relaxation, in the main cell, 76 runs: 28 to 232 s each on 8 vCPUs (AMD EPYC).", "HSE06 band edges, in the primitive cell (10 atoms): 25 s on 32 vCPUs (AMD EPYC).", "r²SCAN band edges, in the primitive cell, 2 runs (10 atoms): 5 to 22 s each on 32 vCPUs (AMD EPYC).", "HSE06 relaxation, in the main cell, 34 runs: 5 to 17 s each on one H100.", "r²SCAN relaxation, in the large cell, 5 runs: 4 to 6 s each on one H100.", "PBE0 relaxation, in the main cell, 5 runs: 5 to 6 s each on one H100.", "PBE0 band edges, in the primitive cell (10 atoms): 18 s on 32 vCPUs (AMD EPYC)."]}